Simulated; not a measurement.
{"film": "amorphous In–Zn oxide (In:Zn = 5:1)", "defect": "one added H", "method": "Plane-wave PAW DFT in VASP 6.6.1, with the potentials In_d, Ga_d_GW, Zn, O and H, at 450 eV, in a periodic amorphous cell of about 72 metal atoms, made self-consistent at the one k-point (¼, ¼, ¼). Each run begins with a rough one in PBEsol, which in a charged cell gives a BRMIX warning, as it starts from neutral atoms. Every run is a single point at a structure that r²SCAN relaxed in our DFT code, in a cell that a learned potential had quenched. A defect's structure is a minimum from a search about one site. It needn't be the lowest there, nor its charge the stable one. The cell has one defect for about 100 O, and a uniform background cancels any charge. Its O are matched to the perfect film's by the least movement, which also names any vacant site, and a distance from the defect is from the nearest of that site and its H. r²SCAN and LAK are meta-GGAs, and HSE06 is a screened hybrid. A shift is a core electron's binding energy, as XPS sees it, less its element's mean in the perfect cell. An initial-state shift has no hole, and is that of the depth of r²SCAN's 1s level, for the metals too. A shift with the hole comes from the cost in total energy of taking an electron from one atom's O 1s, In 3d, Ga 2p or Zn 2p shell and out of the cell, while the valence electrons relax, without spin, and the atoms and the other core electrons are held. That cost less the 1s level's depth is set against its mean over eight O, or two atoms of that metal, drawn at random from the perfect cell, and the difference is added to the initial-state shift. A defect's cell is aligned with the perfect one on the levels of the half of the atoms that lie furthest from the defect. The atoms described are any hydroxyl's O, the nearest metal to any H on metal and, where electrons are trapped, the nearby metal or pair of metals whose spheres gain most s electrons in r²SCAN. Beside an H, those must also match the metals that hold the electrons in our DFT code. If that leaves no O or no metal, the most changed one is added, which is that within 4 Å whose 1s level the defect moves most, up or down. In, Ga and Zn count as bonded to O within 2.65, 2.35 and 2.5 Å, and to H within 2.45, 2.2 and 2.25, and H to O within 1.3.", "film's_making": "The film is modelled by 7 cubic, periodic and stoichiometric cells of 174 atoms, with no surface and no hydrogen of their own. A learned potential cooled each from a melt, at 30 K/ps from 1,900 to 700 K, at no pressure. Most compositions were cooled more slowly, but those like this one then tend to crystallise. 1 more of this film's cells was dropped for beginning to crystallise. r²SCAN relaxed the cells to zero pressure, though a cube keeps a shear stress of about 1 GPa, and aged them: it put a vacancy (neutral, and +2) or a proton at each O, or a hydride beside each metal atom, relaxed, undid that and relaxed again, and kept any form that was over 0.04 eV lower with no O–O or metal–metal bond. A wider search can still find lower ones. A sputtered or ALD film isn't made so, and its structure may differ.", "known_errors": "An initial-state shift can have the wrong sign beside a defect: in our first 450 or so defects, r²SCAN's hole added 0.4 to 1.0 eV at a hydroxyl, and took 0.3 to 1.0 eV from a metal with trapped electrons, 0.2 ± 0.1 from a hydride's metal and 0.1 ± 0.2 from an O beside a vacancy. Beside a charged defect that was alone, with no free carriers, the shifts would be roughly 0.2 eV higher for each positive charge and lower for each negative one, which can be 100% of them, and that isn't added. The few drawn atoms leave the zero of the shifts with a hole unsure by about 0.04 eV, or 8% of a shift of 0.5 eV. In five defects' cells, a cutoff of 600 eV or four k-points moved r²SCAN's shifts by at most 0.01 eV, or 2% of their mean size. Between gases, such shifts were within about 5% of those of PySCF with all electrons, though each metal had only two or three gases. No larger cell was tried, and no second code has repeated a film.", "lab_check": "Against hydroxyls' measured O 1s shifts in eight crystalline hydroxides and oxyhydroxides, r²SCAN's were 14% (0.16 eV) off on average, mostly too small, which passes our bar of 25%. LAK's and HSE06's were 12% off. In amorphous InGaZnO₄, ZnGa₂O₄ and ZnAl₂O₄, seven separations of O 1s from a metal's line, less the same in that metal's own oxide, were 92% (0.23 eV) off in r²SCAN, which misses that bar, though the sources themselves scatter by 0.1 to 0.3 eV. The shifts of metal–metal bonds in GaSe and InSe had the right sign and were 33% too small, but are too few for a test. No shift at a vacancy or a hydride was checked.", "series": "XPS shifts: added H atoms in amorphous In–Zn oxide (In:Zn = 5:1)", "cell": {"name": "cell 3, site 164", "atoms_with_no_defect": "In60 Zn12 O102", "side_Å": 13.24, "film's_density_g/cm³": 6.63}, "charge": "+1", "hydrogen_is": "a hydroxyl", "atoms_within_4_Å_of_the_defect_or_described_below,_by_their_numbers_in_this_cell,_xyz_in_Å": "H 174: 0.00 0.00 0.00; O 164: -0.57 0.35 -0.73; O 78: 1.41 -0.67 0.78; Zn 60: 0.94 0.63 -2.07; O 126: 0.04 2.00 1.67; In 38: -1.29 2.30 0.06; Zn 67: 1.62 -1.89 -0.96; In 33: 2.12 1.27 1.19; In 28: -1.42 -1.54 -1.88; In 24: -1.07 -2.30 1.26; O 145: 1.90 2.06 -0.77; O 135: -0.17 -3.02 -0.51; O 101: -1.88 -0.66 2.38; O 110: -2.68 -1.62 -0.16; O 90: 0.47 -1.48 -2.74; O 85: 2.66 -0.38 -1.78; In 11: -0.79 0.97 3.29; In 16: 2.03 -1.60 2.60; O 103: 0.21 1.88 -3.35; O 163: 0.69 -3.12 2.16; O 172: -2.39 2.52 -1.72; O 170: 0.74 -0.36 3.90", "atoms": [{"line": "O 1s of atom 164", "is": "a hydroxyl's O", "neighbours_(and_how_many_O_each_metal_has)": "Zn at 2.04 Å (5 O), In at 2.23 Å (5 O), In at 2.36 Å (6 O); H at 0.992 Å", "from_the_defect_Å": 0.99, "in_the_perfect_film": "Zn at 1.93 Å (5 O), In at 2.10 Å (5 O), In at 2.14 Å (6 O)", "moved_from_there_Å": 0.13, "initial-state_shift_in_r²SCAN_eV": 0.86, "of_which_the_change_from_the_perfect_film_eV": 1.58, "shift_with_the_hole_eV": {"r²SCAN": 1.56, "LAK": 1.71, "HSE06": 1.58}}, {"line": "Zn 2p of atom 60", "is": "the most changed metal within 4 Å", "neighbours": "O at 1.93, 2.01, 2.04, 2.16 and 2.26 Å; nearest metal Zn at 2.84 Å", "from_the_defect_Å": 2.36, "in_the_perfect_film": "O at 1.93, 1.97, 2.04, 2.12 and 2.36 Å; nearest metal Zn at 2.81 Å", "moved_from_there_Å": 0.14, "initial-state_shift_in_r²SCAN_eV": 0.23, "of_which_the_change_from_the_perfect_film_eV": 0.39, "shift_with_the_hole_eV": {"r²SCAN": 0.35, "LAK": 0.38, "HSE06": 0.36}}], "other_atoms_within_4_Å": {"columns": "the atom (and its neighbours), its distance from the defect in Å, its initial-state shift in r²SCAN, and the change in that from the perfect film, in eV", "rows": ["O 78 (In2Zn) 1.75 0.01 0.19", "O 126 (In4) 2.61 0.22 0.06", "In 38 (5 O) 2.64 0.21 0.33", "Zn 67 (5 O) 2.66 0.01 0.20", "In 33 (6 O, was 5 O) 2.75 0.36 0.06", "In 28 (6 O) 2.81 0.32 0.34", "In 24 (5 O) 2.83 0.44 0.03", "O 145 (In3Zn) 2.91 0.35 0.01", "O 135 (In4Zn) 3.06 0.34 0.15", "O 101 (In4) 3.11 0.33 0.03", "O 110 (In4) 3.14 0.18 0.12", "O 90 (In2Zn2) 3.15 -0.07 0.26", "O 85 (In2Zn2) 3.22 0.21 0.10", "In 11 (5 O) 3.52 -0.04 0.03", "In 16 (6 O) 3.67 -0.56 0.12", "O 103 (InZn3) 3.85 0.38 0.11", "O 163 (In4) 3.86 0.01 0.11", "O 172 (In4) 3.88 0.16 0.14", "O 170 (In4) 3.99 0.03 0.00"]}, "initial-state_shifts_in_r²SCAN_of_the_cell's_101_O_other_than_a_hydroxyl's": {"mean_change_from_the_perfect_film_of_the_12_within_4_Å_eV": 0.11, "greatest_eV": {"here": 0.74, "at_the_same_sites_in_the_perfect_film": 0.75}, "number_over_+0.8_eV": {"here": 0, "at_the_same_sites_in_the_perfect_film": 0}}, "rough_addition_to_the_shifts_beside_the_defect_if_it_were_alone,_with_no_background_or_free_carriers,_as_a_point_charge_in_the_film's_calculated_static_permittivity_eV": 0.16, "mean_seconds_for_one_hole_on_16_vCPUs,_with_the_last_two_starting_from_r²SCAN's_orbitals": {"the start in PBEsol": 252, "r²SCAN": 370, "LAK": 524, "HSE06": 2162}, "run_times": ["r²SCAN ground state, with core levels and field gradients, in VASP, 2 runs (174 to 175 atoms): 416 to 604 s each on 16 vCPUs (AMD EPYC).", "single points with a core hole in r²SCAN, then LAK, then HSE06, in VASP, 2 runs (175 atoms): 2,656 to 3,960 s each on 16 vCPUs (AMD EPYC, Intel Xeon).", "LAK ground state, with core levels and field gradients, in VASP (175 atoms): 997 s on 16 vCPUs (AMD EPYC).", "HSE06 ground state, with core levels and field gradients, in VASP (175 atoms): 2,764 s on 16 vCPUs (Intel Xeon)."]}